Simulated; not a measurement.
{"formula": "C12H20", "space_group": "P-1", "property": "band gap", "method": {"name": "HSE06, without phonons or spin–orbit coupling, but for the values that name the coupling", "program": "dft", "known_error": "In our tests on crystals of molecules or rare-gas atoms, HSE06's gap was 2 to 4.6 eV narrower than our G₀W₀'s and 3.8 narrower than one measured band gap, though 0.3 above one edge of absorption."}, "structure": {"cell": {"a": 5.114, "b": 6.048, "c": 8.229, "alpha": 71.07, "beta": 76, "gamma": 74.88}, "sites": [["C", "2i", 0.0059, 0.416, 0.2872], ["C", "2i", 0.0316, 0.4493, 0.5807], ["C", "2i", 0.1486, 0.1876, 0.6514], ["C", "2i", 0.2583, 0.5427, 0.7848], ["C", "2i", 0.3673, 0.2779, 0.8599], ["C", "2i", 0.4134, 0.147, 0.7224], ["H", "2i", -0.0037, 0.1087, 0.76], ["H", "2i", 0.0794, 0.2255, 0.3393], ["H", "2i", 0.165, 0.4791, 0.1771], ["H", "2i", 0.1866, 0.0896, 0.5551], ["H", "2i", 0.2184, 0.6383, 0.8835], ["H", "2i", 0.2182, 0.2036, 0.9725], ["H", "2i", 0.4156, 0.6182, 0.6796], ["H", "2i", 0.426, 0.7875, 0.3849], ["H", "2i", 0.4421, 0.7502, 0.0912], ["H", "2i", 0.4864, 0.9559, 0.7763]], "relaxed_in": "r²SCAN+rVV10", "starting_structure": "a measured one from the Crystallography Open Database"}, "values": {"band_gap_eV": 5.03, "gap_type": "direct", "valence_top_at": "Γ", "conduction_bottom_at": "Γ", "least_direct_gap_eV": 5.03, "band_gap_with_spin_orbit_eV": 5.03}, "ground_state": {"method": "r²SCAN+rVV10", "program": "dft", "energy_above_hull_meV_per_atom": 68, "band_gap_eV": 4.12, "magnetic_order": "none"}, "notes_on_the_results": {"notes": ["Spin–orbit coupling doesn't change the gap in r²SCAN on this structure, and so is taken not to change HSE06's.", "The remaining notes are on the crystal's structure and ground state.", "Its volume ends 6% smaller than in the measured structure from which it began. The calculation leaves out thermal and zero-point expansion."]}, "run_times": {"this_property": ["HSE06 single point with band energies (32 atoms, 24 k-points, bands at 4 k-points): 11 s on 16 vCPUs (AMD EPYC).", "r²SCAN single point, 2 runs (32 atoms): 5 s (48 k-points) and 8 s (168 k-points) on 16 vCPUs (AMD EPYC).", "r²SCAN single point with band energies, 2 runs (32 atoms, 48 k-points): 5 s (bands at 7 k-points) and 8 s (bands at 154 k-points) on 16 vCPUs (AMD EPYC).", "r²SCAN+SOC single point with band energies (32 atoms, 48 k-points, with a search for the band edges over many further k-points): 10 s on 16 vCPUs (AMD EPYC).", "Together these used 13 vCPU-minutes.", "Of these, the runs added for a study of the band edges with spin–orbit coupling (methods run: r²SCAN, r²SCAN+SOC) used 9.6 vCPU-minutes.", "A calculation may also rest on runs that weren't added for it."]}}